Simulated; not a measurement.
{"formula": "Ca2CrTaO6", "space_group": "C2/m", "property": "electronic permittivity and Born charges", "method": {"name": "HSE06 perturbation theory, with the ions held, on the structure from r²SCAN+U (U = 1 eV on Cr), in its magnetic order and averaged over that order's domains", "program": "dft", "known_error": "In our tests of HSE06 on 15 magnetic insulators, beside four in which it gave no value or didn't finish, the electronic permittivity was typically 6% from the measured one, and no crystal's mean error was much over 10%, except in two compounds of Eu, whose values were 20 and 51% too high."}, "notes": ["The indices and the reflectance, at normal incidence, hold well below the gap and above the vibrations, and the polarisability is by Clausius and Mossotti's relation. A single permittivity is a mean over directions, and the single index and the reflectance follow from the mean electronic permittivity. The principal indices are listed lowest first, and the birefringence is their spread.", "Tensors have x along a and y in the plane of a and b, and a Born tensor is that of the atom at its site's listed position, with a row for each direction of the field. An element's sites are numbered in the structure's order.", "The structure's stability wasn't tested in HSE06.", "The values leave out spin–orbit coupling.", "The remaining notes are on the crystal's structure and ground state.", "In our tests on oxides, the gap in r²SCAN with a U missed measured ones by 0.5 eV on average, and was about as often too wide as too narrow.", "r²SCAN+U can choose the wrong magnetic order, or give one to a crystal that really has none."], "caution": "The crystal's structure or ground state is in some doubt; see the notes after the results.", "structure": {"cell": {"a": 9.427, "b": 5.482, "c": 5.483, "beta": 125.36}, "sites": [["Ca", "4i", 0.2509, 0, 0.7659], ["Cr", "2a", 0, 0, 0], ["Ta", "2d", 0, 0.5, 0.5], ["O", "4i", 0.2507, 0, 0.3418], ["O", "8j", 0.0496, 0.2497, 0.7992]], "relaxed_in": "r²SCAN+U (U = 1 eV on Cr)", "starting_structure": "a calculated one from the Alexandria database"}, "values": {"electronic_permittivity": 4.39, "refractive_index": 2.09, "principal_refractive_indices": [2.088, 2.092, 2.103], "birefringence": 0.015, "reflectance_below_the_gap": 0.125, "electronic_polarisability_Å3_per_formula_unit": 14.6, "electronic_permittivity_tensor": [[4.38, 0, -0.01], [0, 4.36, 0], [-0.01, 0, 4.42]], "born_charges_e": [{"site": "Ca", "mean": 2.47, "tensor": [[2.43, 0, -0.14], [0, 2.47, 0], [-0.02, 0, 2.5]]}, {"site": "Cr", "mean": 3.8, "tensor": [[3.89, 0, 0.31], [0, 3.72, 0], [-0.32, 0, 3.78]]}, {"site": "Ta", "mean": 6.93, "tensor": [[6.84, 0, -0.49], [0, 6.77, 0], [0.66, 0, 7.17]]}, {"site": "O1", "mean": -2.62, "tensor": [[-3.8, 0, -0.99], [0, -1.59, 0], [-1.14, 0, -2.48]]}, {"site": "O2", "mean": -2.6, "tensor": [[-2.0, -0.67, 0.61], [-0.6, -3.06, 1.26], [0.49, 1.13, -2.75]]}]}, "ground_state": {"method": "r²SCAN+U", "program": "dft", "energy_above_hull_meV_per_atom": 15, "magnetic_order": "antiferromagnetic"}, "notes_on_the_results": {"notes": ["The remaining notes are on the crystal's structure and ground state.", "The crystal lies 15 meV per atom above another structure of this formula, one from the Materials Project in space group P2_1/c."]}, "run_times": {"this_property": ["HSE06 single point (20 atoms, 24 k-points, spin-polarised): 26 s on 16 vCPUs (AMD EPYC).", "HSE06 DFPT permittivity and Born charges with their ground state (20 atoms, 24 k-points, further k-points of its own for the field's response, spin-polarised): 9.8 min on 32 vCPUs (Intel Xeon).", "Together these used 5.3 vCPU-hours."]}}